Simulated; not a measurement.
{"formula": "Ag2HfF6", "space_group": "C2/c", "property": "electric field gradients and quadrupole couplings", "method": {"name": "r²SCAN", "program": "dft", "known_error": "In our tests on 74 crystals, 83 quadrupole couplings of various elements lay typically 10% from the measured ones, and within 25% four times in five, though small ones can be far off."}, "notes": ["The gradients are for atoms at rest. Vzz is the tensor's principal value of largest size. A coupling is the size of eQVzz/h, for the isotope's tabulated quadrupole moment Q (Stone, IAEA, INDC(NDS)-0833, 2021). A site's number counts its element's sites in the structure's order.", "Spin–orbit coupling is left out, which can move the gradients at and beside Hf. In our tests it moved some heavy elements' by next to nothing, and Bi's in Bi₂Se₃ by over half.", "The remaining notes are on the crystal's structure and ground state.", "r²SCAN puts Cu's and Ag's filled d levels too high, so such a compound's gap is typically 1 to 2 eV too narrow, and can close."], "caution": "Some of these results are doubtful; see the notes after them.", "structure": {"cell": {"a": 6.391, "b": 10.984, "c": 6.691, "beta": 94.26}, "sites": [["Ag", "8f", 0.0076, 0.1602, 0.01], ["Hf", "4e", 0, 0.5505, 0.25], ["F", "8f", 0.0389, 0.3976, 0.0542], ["F", "8f", 0.1942, 0.2981, 0.7278], ["F", "8f", 0.2002, 0.0099, 0.6814]], "relaxed_in": "r²SCAN", "starting_structure": "a guess, made by putting other elements into another crystal's structure, and relaxing or resizing it with learned potentials"}, "values": {"sites": {"Ag": {"Vzz_1e21_V_per_m2": 5.54, "asymmetry": 0.47}, "Hf": {"Vzz_1e21_V_per_m2": 20.7, "asymmetry": 0.82, "Vzz_axis": "at 78° to its shortest bond (to F)", "isotope": "177Hf", "quadrupole_coupling_size_MHz": 1684, "highest_NQR_line_MHz": 335}, "F1": {"Vzz_1e21_V_per_m2": -5.68, "asymmetry": 0.86}, "F2": {"Vzz_1e21_V_per_m2": 3.64, "asymmetry": 0.23}, "F3": {"Vzz_1e21_V_per_m2": 5.89, "asymmetry": 0.15}}}, "ground_state": {"method": "r²SCAN", "program": "dft", "energy_above_hull_meV_per_atom": 0, "magnetic_order": "none"}, "notes_on_the_results": {"notes": ["Where the asymmetry is near 1, Vzz's sign and axis say little.", "The remaining notes are on the crystal's structure and ground state.", "Learned potentials relaxed some other structures of this formula and put them higher, and DFT didn't calculate them, so one may still be lower."]}, "run_times": {"this_property": ["r²SCAN single point with electric field gradients (18 atoms, 180 k-points): 6 s on 16 vCPUs (AMD EPYC)."]}}